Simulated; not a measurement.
{"formula": "LaRuIrGa2", "space_group": "I-4m2", "property": "electric field gradients and quadrupole couplings", "method": {"name": "r²SCAN", "program": "dft", "known_error": "These runs use's own PAW data, which differ from the ground state's."}, "notes": ["The gradients are for atoms at rest. Vzz is the tensor's principal value of largest size. A coupling is the size of eQVzz/h, for the isotope's tabulated quadrupole moment Q (Stone, IAEA, INDC(NDS)-0833, 2021).", "Spin–orbit coupling is left out, which can move the gradients at and beside Ir. In our tests it moved some heavy elements' by next to nothing, and Bi's in Bi₂Se₃ by over half."], "caution": "Some of these results are doubtful; see the notes after them.", "values": {"sites": {"La": {"Vzz_1e21_V_per_m2": -16.3, "asymmetry": 0.0, "isotope": "139La", "quadrupole_coupling_size_MHz": 81.4, "highest_NQR_line_MHz": 17.5}, "Ru": {"Vzz_1e21_V_per_m2": 8.28, "asymmetry": 0.0, "isotope": "101Ru", "quadrupole_coupling_size_MHz": 92.1, "highest_NQR_line_MHz": 27.6}, "Ir": {"Vzz_1e21_V_per_m2": 30.0, "asymmetry": 0.0, "Vzz_axis": "along c", "isotope": "191Ir", "quadrupole_coupling_size_MHz": 592, "highest_NQR_line_MHz": 296}, "Ga": {"Vzz_1e21_V_per_m2": 2.37, "asymmetry": 0.08, "isotope": "69Ga", "quadrupole_coupling_size_MHz": 9.78, "highest_NQR_line_MHz": 4.89}}}, "structure": {"cell": {"a": 4.413, "c": 9.67}, "sites": [["La", "2a", 0, 0, 0], ["Ru", "2c", 0, 0.5, 0.25], ["Ir", "2d", 0, 0.5, 0.75], ["Ga", "4e", 0, 0, 0.3652]], "relaxed_in": "r²SCAN", "starting_structure": "a calculated one from the Alexandria database"}, "ground_state": {"method": "r²SCAN", "program": "dft", "energy_above_hull_meV_per_atom": 0, "magnetic_order": "none"}, "notes_on_the_results": {"notes": ["By Löwdin's projections in the DFT code, Ir's d orbitals hold 8.11 electrons, and dxy + dx²−y² − (dxz + dyz)/2 − dz² is −0.20, with z along the axis of Vzz. These counts move charge from anions to cations, so they compare only between sites with like neighbours, and to about 0.03 electron. A positive imbalance makes Vzz more positive, but uneven p orbitals, which aren't counted, often outweigh it.", "The gradient at Ir is less sure than the known error says.", "At La, Ru and Ga, a coarser mesh of k-points may change the gradient by up to a quarter, or by 0.04 × 10²¹ V/m² where it is small."]}, "run_times": {"this_property": ["r²SCAN single point with electric field gradients (5 atoms, 4,500 k-points): 53 s on 4 vCPUs (Intel Xeon).", "r²SCAN single point with electric field gradients on a coarser k-mesh as a check (5 atoms, 2,025 k-points): 22 s on 4 vCPUs (Intel Xeon).", "r²SCAN single point (5 atoms, 972 k-points): 22 s on 4 vCPUs (AMD EPYC).", "Together these used 6.5 vCPU-minutes."]}}